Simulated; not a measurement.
{"formula": "CaV0.25Mn0.75O3", "space_group": "Pnma", "property": "random alloy", "of": {"alloy": "CaV1-xMnxO3", "x": 0.75}, "method": {"name": "r²SCAN+U (U = 1.7 eV on Mn and 1 eV on V) on a special quasirandom cell of 80 atoms, at 0 K and without the entropy of mixing; the gap is HSE06's without spin–orbit coupling, from that cell's highest filled level to its lowest empty one", "program": "The DFT code, and icet 4.0 for the arrangement", "known_error": "In our tests on 44 magnetic insulators of 3d metals, HSE06 missed the measured gap, mostly an edge of absorption, by 0.7 eV on average, and was usually too wide."}, "notes": ["The gap is that of one small arrangement, whose outermost levels may lie on a few atoms, so it can differ in a larger cell.", "In our tests two codes' mixing energies differed by up to 1.3 meV per atom, which here would be 0.03 eV in the interaction parameter.", "HSE06 can hold up the moments of an open d shell, and open a false gap in a compound that is really a metal, or make a real gap far too wide.", "r²SCAN+U can choose the wrong magnetic order for an end member, or give one to a crystal that really has none.", "The cell holds only 4 V atoms, so it is a rough stand-in for a random alloy.", "The distances are means over each shared site's 6 nearest atoms.", "The formation energy is relative to fcc Ca, Mn's fitted energy, V's fitted energy and O₂'s fitted energy."], "caution": "Some of these results are doubtful; see the notes after them.", "structure": {"cell": {"a": 5.354, "b": 7.45, "c": 5.291}, "sites": [["Ca", "4c", 0.0401, 0.25, 0.4929], [{"V": 0.25, "Mn": 0.75}, "4a", 0, 0, 0], ["O", "4c", 0.4856, 0.25, 0.5711], ["O", "8d", 0.2109, 0.5372, 0.711]], "relaxed_in": "r²SCAN+U", "starting_structure": "one between the relaxed CaVO3 and CaMnO3, both begun in the structure of CaVO3, which is a calculated one from the Materials Project"}, "values": {"band_gap_eV": 1.26, "mixing_energy_meV_per_atom": -5.0, "interaction_parameter_eV_per_shared_site": -0.132, "formation_energy_eV_per_atom": -2.648, "net_spin_moment_μB_per_atom": null, "mean_sizes_of_spin_moments_in_atomic_spheres_μB": {"Mn": 2.66, "V": 0.25}, "density_g_per_cm3": 4.47, "volume_Å3_per_atom": 10.55, "volume_above_vegards_law_percent": 1.3, "mean_nearest_neighbour_distances_Å": {"V–O": 1.9, "Mn–O": 1.93}}, "ground_state": {"method": "r²SCAN+U", "program": "dft", "energy_above_hull_meV_per_atom": 42}, "notes_on_the_results": {"notes": ["Among measured and predicted phases the hull is of Ca2Mn3O8 (C2/m), Ca10V6O25 (P-6), CaMn2O4 (Pbcm) and Ca2MnO4 (I4_1/acd), and lies 47 meV per atom below the end members in this structure, from which the mixing energy is taken.", "The cell's spins were started in the antiferromagnetic order that was found for CaMnO3, with its ions' orbitals filled as in the end members. No other start was tried, so a lower state may exist, and a real alloy's spins may be disordered. The mixing energy is taken from each end member's own lowest state, which for CaVO3 is antiferromagnetic.", "A U can give moments to a compound with one d electron that really has none, as it does the metal SrVO₃, and VO₂, whose ions really pair. An end member here has similarly small moments, so the alloy's values may share that doubt.", "The structure is the supercell's average, in CaVO3's symmetry, and the atoms lie up to 0.17 Å from its sites. A learned potential took the relaxation's first steps, and DFT finished it.", "The cell's net moment of 0.05 μB per atom doesn't count as a value, since it may depend on this one arrangement, and on how its spins were started."]}, "run_times": {"this_property": ["r²SCAN+U single point, 5 runs (20 atoms): from 13 s (150 k-points, light settings) to 21 s (36 k-points, spin-polarised) on 4 vCPUs (AMD EPYC), summing to 77 s.", "r²SCAN+U single point, 22 runs (spin-polarised): from 10 s (20 atoms, 192 k-points, light settings) to 60 s (40 atoms, 96 k-points, light settings) on 16 vCPUs, summing to 9.4 min.", "r²SCAN+U search for the lowest filling of the orbitals, 2 runs (20 atoms, 18 k-points, spin-polarised, light settings): 15 s to 5.1 min each on 4 vCPUs (AMD EPYC).", "r²SCAN+U relaxation, 2 runs (20 atoms, spin-polarised): 18 s (96 k-points, 10 steps) and 42 s (200 k-points, 8 steps) on 16 vCPUs (AMD EPYC).", "r²SCAN+U single point with band energies, 3 runs (20 atoms, 200 k-points, spin-polarised): from 16 s (bands at 10 k-points) to 32 s (bands at 181 k-points) on 16 vCPUs (AMD EPYC), summing to 73 s.", "The learned potential PET-OMat, first guess at the structure, which DFT may not use (20 atoms): 10 s on 4 vCPUs (AMD EPYC).", "r²SCAN+U single point, 6 runs (20 atoms): from 15 s (96 k-points, light settings) to 25 s (96 k-points, spin-polarised, light settings) on 4 vCPUs (AMD EPYC), summing to 2.1 min.", "r²SCAN+U single point, 22 runs (spin-polarised): from 7 s (20 atoms, 96 k-points, light settings) to 6.2 min (80 atoms, 48 k-points) on 16 vCPUs (AMD EPYC), summing to 12 min.", "r²SCAN+U relaxation, 4 runs (spin-polarised, 5 steps): from 14 s (20 atoms, 54 k-points) to 6.2 min (80 atoms, 3×3×3 k-mesh) on 16 vCPUs (AMD EPYC), summing to 7.2 min.", "r²SCAN+U single point with band energies, 7 runs (spin-polarised): from 22 s (20 atoms, 192 k-points, bands at 44 k-points) to 13 min (80 atoms, 48 k-points, bands at 120 k-points) on 16 vCPUs (AMD EPYC), summing to 28 min.", "The learned potential PET-OMat, relaxations of the shaken end members, with the choice of their supercell (80 atoms): 51 s on 4 vCPUs (AMD EPYC).", "icet and the learned potential PET-OMat, search for a special quasirandom structure, and its relaxation to start DFT from (80 atoms): 62 s on 4 vCPUs (AMD EPYC).", "r²SCAN+U relaxation, unconverged (80 atoms, 3×3×3 k-mesh, spin-polarised, 6 steps): 46 min on 16 vCPUs (AMD EPYC).", "r²SCAN+U relaxation, unconverged (80 atoms, 3×3×3 k-mesh, spin-polarised, 6 steps): 9.6 min on 16 vCPUs (AMD EPYC).", "HSE06 single point with band energies (80 atoms, 8 k-points, bands at 2 k-points, spin-polarised): 3.1 min on 32 vCPUs (AMD EPYC).", "Together these used 33 vCPU-hours.", "Its runs, timed or not, include those on its pure end members."]}}